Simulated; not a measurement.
{"formula": "C11H11NO5Zn", "space_group": "P2_1", "property": "electric field gradients and quadrupole couplings", "method": {"name": "r²SCAN+rVV10", "program": "dft", "known_error": "In our tests on 74 crystals, 83 quadrupole couplings of various elements lay typically 10% from the measured ones, and within 25% four times in five, though small ones can be far off."}, "notes": ["The gradients are for atoms at rest. Vzz is the tensor's principal value of largest size. A coupling is the size of eQVzz/h, for the isotope's tabulated quadrupole moment Q (Stone, IAEA, INDC(NDS)-0833, 2021). A site's number counts its element's sites in the structure's order.", "Our tests had no ²H, and no ¹⁴N in a molecule. Where water or a CH₃, NH₃ or NH₄ group turns, a measured coupling is an average, and can be far smaller.", "The remaining notes are on the crystal's structure and ground state.", "The gap in r²SCAN+rVV10 is typically 20 to 30% too narrow, by our tests."], "caution": "Some of these results are doubtful; see the notes after them.", "values": {"sites": {"N": {"Vzz_1e21_V_per_m2": -7.05, "asymmetry": 0.29, "Vzz_axis": "at 63° to the line to its nearest atom, an H", "isotope": "14N", "quadrupole_coupling_size_MHz": 3.48, "highest_NQR_line_MHz": 2.87}, "H1": {"Vzz_1e21_V_per_m2": 2.9, "asymmetry": 0.05, "isotope": "2H", "quadrupole_coupling_size_MHz": 0.2, "highest_NQR_line_MHz": 0.153}, "H2": {"Vzz_1e21_V_per_m2": 2.84, "asymmetry": 0.07, "isotope": "2H", "quadrupole_coupling_size_MHz": 0.196, "highest_NQR_line_MHz": 0.15}, "H3": {"Vzz_1e21_V_per_m2": 2.6, "asymmetry": 0.05, "isotope": "2H", "quadrupole_coupling_size_MHz": 0.18, "highest_NQR_line_MHz": 0.137}, "H4": {"Vzz_1e21_V_per_m2": 2.67, "asymmetry": 0.05, "isotope": "2H", "quadrupole_coupling_size_MHz": 0.184, "highest_NQR_line_MHz": 0.14}, "H5": {"Vzz_1e21_V_per_m2": 3.21, "asymmetry": 0.11, "isotope": "2H", "quadrupole_coupling_size_MHz": 0.222, "highest_NQR_line_MHz": 0.172}, "H6": {"Vzz_1e21_V_per_m2": 2.9, "asymmetry": 0.05, "isotope": "2H", "quadrupole_coupling_size_MHz": 0.2, "highest_NQR_line_MHz": 0.153}, "H7": {"Vzz_1e21_V_per_m2": 2.63, "asymmetry": 0.05, "isotope": "2H", "quadrupole_coupling_size_MHz": 0.182, "highest_NQR_line_MHz": 0.138}, "H8": {"Vzz_1e21_V_per_m2": 3.01, "asymmetry": 0.18, "isotope": "2H", "quadrupole_coupling_size_MHz": 0.208, "highest_NQR_line_MHz": 0.165}, "H9": {"Vzz_1e21_V_per_m2": 2.72, "asymmetry": 0.07, "isotope": "2H", "quadrupole_coupling_size_MHz": 0.188, "highest_NQR_line_MHz": 0.144}, "H10": {"Vzz_1e21_V_per_m2": 2.82, "asymmetry": 0.07, "isotope": "2H", "quadrupole_coupling_size_MHz": 0.195, "highest_NQR_line_MHz": 0.15}, "H11": {"Vzz_1e21_V_per_m2": 2.63, "asymmetry": 0.06, "isotope": "2H", "quadrupole_coupling_size_MHz": 0.182, "highest_NQR_line_MHz": 0.139}, "Zn": {"Vzz_1e21_V_per_m2": 7.03, "asymmetry": 0.6, "isotope": "67Zn", "quadrupole_coupling_size_MHz": 20.7, "highest_NQR_line_MHz": 5.85}, "C1": {"Vzz_1e21_V_per_m2": 3.62, "asymmetry": 0.1}, "C2": {"Vzz_1e21_V_per_m2": 4.07, "asymmetry": 0.43}, "C3": {"Vzz_1e21_V_per_m2": 3.75, "asymmetry": 0.4}, "C4": {"Vzz_1e21_V_per_m2": 2.87, "asymmetry": 0.2}, "C5": {"Vzz_1e21_V_per_m2": 2.31, "asymmetry": 0.57}, "C6": {"Vzz_1e21_V_per_m2": 2.68, "asymmetry": 0.5}, "C7": {"Vzz_1e21_V_per_m2": 2.87, "asymmetry": 0.4}, "C8": {"Vzz_1e21_V_per_m2": 3.02, "asymmetry": 0.35}, "C9": {"Vzz_1e21_V_per_m2": 3.3, "asymmetry": 0.08}, "C10": {"Vzz_1e21_V_per_m2": 2.8, "asymmetry": 0.12}, "C11": {"Vzz_1e21_V_per_m2": 3.38, "asymmetry": 0.42}, "O1": {"Vzz_1e21_V_per_m2": -10.2, "asymmetry": 0.84, "isotope": "17O", "quadrupole_coupling_size_MHz": 6.32, "highest_NQR_line_MHz": 1.71}, "O2": {"Vzz_1e21_V_per_m2": 10.2, "asymmetry": 0.84, "isotope": "17O", "quadrupole_coupling_size_MHz": 6.32, "highest_NQR_line_MHz": 1.72}, "O3": {"Vzz_1e21_V_per_m2": -10.1, "asymmetry": 0.96, "isotope": "17O", "quadrupole_coupling_size_MHz": 6.26, "highest_NQR_line_MHz": 1.67}, "O4": {"Vzz_1e21_V_per_m2": -12.1, "asymmetry": 0.55, "isotope": "17O", "quadrupole_coupling_size_MHz": 7.49, "highest_NQR_line_MHz": 2.14}, "O5": {"Vzz_1e21_V_per_m2": 15.7, "asymmetry": 0.96, "isotope": "17O", "quadrupole_coupling_size_MHz": 9.69, "highest_NQR_line_MHz": 2.58}}}, "structure": {"cell": {"a": 8.218, "b": 6.269, "c": 11.155, "beta": 103.94}, "sites": [["N", "2a", 0.2625, 0.0006, 0.1694], ["H", "2a", 0.0434, 0.535, 0.4658], ["H", "2a", 0.1311, 0.4954, 0.2683], ["H", "2a", 0.2636, 0.0782, 0.9856], ["H", "2a", 0.3031, 0.3285, 0.1503], ["H", "2a", 0.3192, 0.8804, 0.2267], ["H", "2a", 0.3853, 0.043, 0.6292], ["H", "2a", 0.4849, 0.1864, 0.2265], ["H", "2a", 0.4125, 0.1609, 0.8173], ["H", "2a", 0.4576, 0.7844, 0.9622], ["H", "2a", 0.4803, 0.0092, 0.4367], ["H", "2a", 0.4475, 0.4538, 0.9143], ["Zn", "2a", 0.0147, 0.9687, 0.1708], ["C", "2a", 0.1386, 0.421, 0.4574], ["C", "2a", 0.1418, 0.7822, 0.9883], ["C", "2a", 0.1423, 0.3088, 0.672], ["C", "2a", 0.1893, 0.3992, 0.3482], ["C", "2a", 0.2073, 0.2917, 0.5588], ["C", "2a", 0.2816, 0.9382, 0.0458], ["C", "2a", 0.311, 0.2489, 0.3393], ["C", "2a", 0.3495, 0.2025, 0.2171], ["C", "2a", 0.3318, 0.1444, 0.551], ["C", "2a", 0.3841, 0.1249, 0.4423], ["C", "2a", 0.452, 0.8375, 0.0543], ["O", "2a", 0.0176, 0.7596, 0.0354], ["O", "2a", 0.0111, 0.4232, 0.6635], ["O", "2a", 0.1575, 0.6821, 0.8939], ["O", "2a", 0.2113, 0.2137, 0.7698], ["O", "2a", 0.4678, 0.6655, 0.1389]], "relaxed_in": "r²SCAN+rVV10", "starting_structure": "a measured one from the Crystallography Open Database"}, "ground_state": {"method": "r²SCAN+rVV10", "program": "dft", "energy_above_hull_meV_per_atom": 170, "magnetic_order": "none"}, "notes_on_the_results": {"notes": ["By Löwdin's projections, N's p orbital along the axis of Vzz holds 1.66 electrons, and the two across it 1.22 each on average. These counts move charge from anions to cations, so they compare only between sites with like neighbours, and to about 0.03 electron. In our tests such counts followed large changes of a gradient, but not always those of about 10%.", "Where the asymmetry is near 1, Vzz's sign and axis say little.", "The remaining notes are on the crystal's structure and ground state.", "Its volume ends 6% smaller than in the measured structure from which it began. The calculation leaves out thermal and zero-point expansion."]}, "run_times": {"this_property": ["r²SCAN+rVV10 single point with electric field gradients (58 atoms, 72 k-points): 26 s on 16 vCPUs (AMD EPYC).", "r²SCAN+rVV10 single point (58 atoms, 72 k-points): 41 s on 16 vCPUs (AMD EPYC).", "Together these used 18 vCPU-minutes."]}}